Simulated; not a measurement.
{"formula": "Ba2MnScO6", "space_group": "Fm-3m", "property": "orbital make-up of the electronic states", "method": {"name": "r²SCAN+U (U = 1.7 eV on Mn), with Löwdin's projections of the states", "program": "our DFT code", "known_error": "In our tests on eleven compounds of Cr to Ni, VASP's U, which acts on other orbitals than our DFT code's, gave the d states 1 to 9 points more of the valence edge, in one made the lowest empty state another band's, and moved the d states' centre up by up to 0.4 eV and the anion's p down by up to 0.6 in the five where those were compared, while another choice of orbitals often changes a share by 10 to 60% of itself."}, "notes": ["Our DFT code projects the states on free atoms' orbitals, made orthogonal by Löwdin's method, and our own script averages over energy, so counts and shares are approximate.", "A shell's centre is the mean energy of the middle 80% of its filled states, over all its element's atoms, and its marks are the means around their 10% and 90% points. Its count includes its share of the bonds, so a formally empty shell has one too.", "What a shell has below the lowest energy that is counted, as in the 2s bands of N, O and F, is left out, so its count can be short.", "Energies are from the Fermi level, and states are counted down to −12 eV, or −17 for Ba 5p. A shell may have gaps between its marks, so its centre is a mean and needn't be a level. Weight in a distant band can pull a mark far out, and the centre too.", "The U lowers the filled states of the shell that it acts on and raises the empty ones, so these figures depend on its size.", "Densities of states are of both spins, and are converged to about 5%, except beside narrow peaks and in dips. Those at the Fermi level are averaged over about 0.1 eV, so beside a steep edge they take in its tail.", "The rest of the states lies in shells that aren't named, such as most elements' outer s, or in no orbital, as between the atoms. Most metals' empty p shells aren't projected on, so their neighbours' counts and shares take in part of that weight.", "The empty d shell of Ba is projected on for the shares, and not for the counts.", "The d shells of Ba and Sc are wide enough to take in part of the neighbours' states, so their weight in the filled states and at the Fermi level can be too high.", "These states are calculated without spin–orbit coupling, which would split Ba 5p.", "The remaining notes are on the crystal's structure and ground state.", "r²SCAN+U can choose the wrong magnetic order, or give one to a crystal that really has none."], "caution": "The crystal's structure or ground state is in some doubt; see the notes after the results.", "values": {"filled_shells": {"Ba 5p": {"electrons_per_atom": 5.9, "centre_eV": -10.0, "lower_mark_eV": -10.3, "upper_mark_eV": -8.4}, "Mn 3d": {"electrons_per_atom": 4.8, "centre_eV": -3.53, "lower_mark_eV": -4.7, "upper_mark_eV": -0.8}, "Sc 3d": {"electrons_per_atom": 1.3, "centre_eV": -2.43, "lower_mark_eV": -5.1, "upper_mark_eV": -0.9}, "O 2p": {"electrons_per_atom": 5.1, "centre_eV": -1.84, "lower_mark_eV": -4.0, "upper_mark_eV": -0.4}}, "states_at_the_fermi_level_per_eV_per_atom": 0.4, "mean_states_per_eV_per_atom_in_ranges_from_the_fermi_level": {"−1.5 to 0 eV": 1.07, "−0.3 to 0 eV": 0.56, "0 to 0.3 eV": 0.3, "0 to 1.5 eV": 0.067}, "shares_at_the_fermi_level_percent": {"O 2p": 94, "Ba 5d": 2, "Sc 3d": 1, "the rest": 3}, "states_at_the_fermi_level_per_eV_per_atom_of_its_element": {"Ba 5d": 0.039, "Mn 3d": 0.017, "Sc 3d": 0.022, "O 2p": 0.62}}, "structure": {"cell": {"a": 8.063}, "sites": [["Ba", "8c", 0.25, 0.25, 0.25], ["Mn", "4a", 0, 0, 0], ["Sc", "4b", 0.5, 0.5, 0.5], ["O", "24e", 0.2381, 0, 0]], "relaxed_in": "r²SCAN+U (U = 1.7 eV on Mn)", "starting_structure": "a calculated one from the Alexandria database"}, "ground_state": {"method": "r²SCAN+U", "program": "our DFT code", "energy_above_hull_meV_per_atom": 37, "magnetic_order": "ferromagnetic"}, "notes_on_the_results": {"notes": ["Within 1.5 eV of the Fermi level the density of states, per eV and atom and averaged over about 0.1 eV, is highest (1.77) at −0.50 eV. It stays above half of that from −1.58 to −0.28 eV, which reaches beyond those 1.5 eV. Within 1.5 eV of the Fermi level it is lowest (0.000) at +1.45 eV.", "The remaining notes are on the crystal's structure and ground state.", "The Mn ions lie on a symmetry axis and, by a rough count from the net moment, may have their d level partly filled. Uniform strains that split it led to no clearly lower state, but no run started from a Jahn–Teller distortion that alternates from ion to ion. So r²SCAN+U could have missed a gap that needs such a distortion, or an order of the orbitals or charges.", "The electrons with a U may settle in several states, and this is the lowest that a search found in this cell.", "The crystal comes out as a metal with its U, which suits insulators: a U favours moments, and an order of charges or orbitals that would open a gap can be missed."]}, "run_times": {"this_property": ["Our DFT code, r²SCAN+U single point with density of states, 2 runs (10 atoms, 8×8×8 k-mesh, 14×14×14 k-mesh for the density of states, spin-polarised): 28 to 34 s each on 16 vCPUs (Intel Xeon).", "Of these, the runs added for the analysis of the shells (methods run: r²SCAN+U) used 9.1 vCPU-minutes.", "Of these, the runs added for the analysis of the Fermi level (methods run: r²SCAN+U) used 7.5 vCPU-minutes.", "A calculation may also rest on runs that weren't added for it."]}}